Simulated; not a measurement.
{"formula": "BaCoOsO6", "space_group": "P312", "property": "refractive index and optical absorption", "method": {"name": "r²SCAN+U by independent particles, moved to HSE06's gap, without excitons, local fields, phonons or spin–orbit coupling", "program": "dft", "known_error": "In our test on pyrite, in which so large a shift was set by d levels, this method put the edge of absorption over 1 eV too high."}, "notes": ["Spin–orbit coupling, which is left out, may change the gap and this spectrum.", "The onsets share the error of HSE06's gap. In our one test on a magnet of a 4d or 5d metal HSE06's gap was about 2 eV wider than the measured one, and in 44 magnetic insulators of 3d metals it missed by 0.7 eV on average.", "The remaining notes are on the crystal's structure and ground state.", "With spin–orbit coupling a gap in r²SCAN+U is usually too narrow, so it needn't be nearer the real one than the gap without.", "The magnetic orders were compared without spin–orbit coupling, which is strong on Os, and can change which is lowest.", "r²SCAN+U can choose the wrong magnetic order, or give one to a crystal that really has none."], "caution": "Some of these results are doubtful; see the notes after them.", "structure": {"cell": {"a": 5.085, "c": 5.664}, "sites": [["Ba", "1a", 0, 0, 0], ["Co", "1d", "1/3", "2/3", 0.5], ["Os", "1f", "2/3", "1/3", 0.5], ["O", "6l", -0.0006, 0.3942, 0.6864]], "relaxed_in": "r²SCAN+U (U = 2.3 eV on Co)", "starting_structure": "a calculated one from the Alexandria database"}, "values": {"refractive_index_at_long_wavelengths": 2.45, "electronic_permittivity": 6.02, "refractive_index_at_589_nm": 2.83, "refractive_index_at_589_nm_by_polarisation": {"across c": 2.91, "along c": 2.65}, "birefringence_at_long_wavelengths": 0.28, "birefringence_at_589_nm": 0.299, "abbe_number": null, "onset_of_direct_absorption_at_1_per_μm_eV": 1.93, "onset_above_band_gap_eV": 0.15, "onset_of_direct_absorption_at_10_per_μm_eV": 2.78, "direct_absorption_at_589_nm_per_μm": 2.9, "efficiency_of_an_ideal_solar_cell_0.5_μm_thick_by_direct_absorption_percent": 19.6}, "ground_state": {"method": "r²SCAN+U", "program": "dft", "energy_above_hull_meV_per_atom": 27, "magnetic_order": "antiferromagnetic"}, "notes_on_the_results": {"notes": ["The shift to HSE06's gap, of 1.07 eV, is probably set by d or f levels. It would then be false for the other transitions, and this spectrum far from the real one.", "Every transition is moved up by 1.07 eV, which makes the least direct gap 1.93 eV, as in HSE06. The band gap in HSE06 is 1.79 eV, and without phonons nothing is absorbed between the two.", "The transition across r²SCAN+U's least direct gap is weak: its Kane energy 2|p|²/m is 0.01 eV, as a mean over polarisations (0.02 across c and 0.00 along c). No transition at that point up to 3.0 eV higher has a mean Kane energy of 1 eV.", "The polarisations' onsets lie close together: their spread, from where one reaches 1 per μm to where all do, is 0.03 eV.", "Up to 9 eV, the mean ε₂, smoothed by 0.1 eV, has peaks of 1.1 at 2.2 eV, 9.5 at 3.1 eV and 4.8 at 4.3 eV.", "Light of 589 nm lies above the direct gap, so the index there is the real part of a complex one, which we haven't tested and which can change fast with the wavelength. The mean index rises by 0.2058 from 656 to 486 nm, for an Abbe number of 8.9, which doesn't count, since the crystal absorbs at or near those wavelengths.", "Sunlight (AM1.5G) offers 20.0 mA/cm² above the band gap of 1.79 eV, of which a film 500 nm thick on a mirror, with no reflection at its front, absorbs 14.4 by direct transitions. With only the radiative loss of a perfect absorber with that gap, a film's efficiency would be 19.6%. That is as uncertain as the absorption near the edge.", "The shift exceeds the gap that it corrects, so the strength of the absorption near the edge is uncertain. Where that absorption is strong, the index is uncertain too, even at long wavelengths. In a magnet one shift for all transitions is crude, and those within an ion's own shell, which colour many such crystals, are missing. If p, d or f levels of Os form a band edge, spin–orbit coupling mixes them, which can brighten a weak or forbidden transition, though not one that parity forbids.", "The order of its spins splits polarisations that the given structure makes alike, so the spread of the onsets is unsure, and the birefringence may owe something to that order.", "HSE06 can hold up moments and open a false gap in a compound of a 4d or 5d metal that is really a metal, as many ruthenates and molybdates are.", "If this gap lies between the filled and the empty d levels of Co, HSE06 may overstate it, since in pyrite it sets such levels over 1 eV farther apart than GW does (Zhang and Jiang, 2021, Front. Chem. 9, 747972). The onsets would then be too high, and the index too low.", "The remaining notes are on the crystal's structure and ground state.", "The crystal has moments on Os, which has no U, and in our tests on such compounds the gap in r²SCAN+U was typically a third of HSE06's."]}, "run_times": {"this_property": ["HSE06 single point with band energies (18 atoms, 32 k-points, bands at 2 k-points, spin-polarised): 56 s on 16 vCPUs (AMD EPYC).", "r²SCAN+U single point with independent-particle optics (18 atoms, 256 k-points, 164 bands, k·p interpolation between the k-points, spin-polarised): 3.2 min on 16 vCPUs (AMD EPYC).", "r²SCAN+U single point with independent-particle optics (18 atoms, 256 k-points, 1 k-point for the optics, 54 empty bands, spin-polarised): 1.8 min on 16 vCPUs (Intel Xeon).", "Together these used 94 vCPU-minutes."]}}